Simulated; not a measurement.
{"formula": "NaZn(SO4)F", "space_group": "C2/c", "property": "phonon spectrum", "method": {"name": "harmonic phonons by finite displacements in r²SCAN", "program": "Our DFT code for the forces and phonopy 4.13 for the interpolation, with our own scripts for the force constants and sums", "known_error": "In our tests of r²SCAN, 11 of 136 crystals with a measured structure had an imaginary mode, and in 7 crystals whose lowest mode was at 20i to 73i cm⁻¹, VASP's lay within 9 cm⁻¹ of it."}, "notes": ["The LO–TO splitting is from Born charges and ε∞ found by perturbation theory in our DFT code with r²SCAN.", "The optical frequencies at Γ are without the shift of the longitudinal modes.", "The zone's boundary is listed only where a wave doubles the cell.", "A negative frequency is an imaginary one.", "Wavevectors q are in the reciprocal axes of the conventional cell. After ≡ comes the shortest equivalent one.", "The remaining notes are on the crystal's structure and ground state.", "The gap in r²SCAN is typically 20 to 30% too narrow, by our tests."], "caution": "Some of these results are doubtful; see the notes after them.", "values": {"has_imaginary_modes": null, "highest_frequency_cm-1": 1193, "optical_frequencies_at_gamma_cm-1": [22, 34, 96, 100, 104, 118, 126, 137, 147, 156, 160, 164, 177, 186, 197, 209, 211, 225, 225, 231, 251, 256, 300, 356, 403, 434, 450, 474, 477, 490, 541, 589, 611, 613, 618, 621, 622, 981, 985, 1072, 1074, 1081, 1087, 1099, 1144], "highest_longitudinal_frequency_at_gamma_cm-1": 1193, "frequencies_at_zone_boundary_cm-1": {"q = (1, 0, 0) ≡ (0, 1, 0)": [-14, 36, 70, 90, 99, 102, 113, 114, 119, 126, 149, 157, 161, 168, 169, 175, 194, 203, 204, 216, 234, 237, 240, 248, 249, 308, 362, 413, 431, 441, 482, 483, 496, 539, 590, 613, 618, 619, 619, 623, 978, 982, 1073, 1085, 1105, 1111, 1116, 1181], "q = (1/2, 1/2, 0)": [23, 38, 64, 79, 95, 114, 115, 126, 129, 135, 146, 153, 155, 161, 171, 174, 180, 189, 193, 211, 219, 232, 245, 248, 257, 312, 369, 413, 434, 437, 470, 482, 497, 543, 599, 607, 614, 619, 623, 626, 981, 982, 1067, 1091, 1102, 1102, 1111, 1185], "q = (1/2, 1/2, 1/2)": [36, 43, 69, 92, 99, 115, 118, 123, 139, 142, 144, 151, 163, 165, 166, 166, 177, 194, 207, 217, 218, 229, 236, 255, 272, 275, 379, 388, 432, 440, 474, 481, 528, 531, 589, 612, 612, 620, 621, 628, 980, 983, 1066, 1087, 1090, 1097, 1125, 1178], "q = (0, 0, 1/2)": [43, 43, 57, 57, 80, 80, 115, 115, 132, 132, 154, 154, 160, 160, 175, 175, 198, 198, 209, 209, 224, 224, 243, 243, 275, 275, 370, 370, 441, 441, 482, 482, 529, 529, 607, 607, 615, 615, 623, 623, 983, 983, 1072, 1072, 1091, 1091, 1161, 1161], "q = (1, 0, 1/2) ≡ (0, 1, 1/2)": [43, 43, 93, 93, 107, 107, 119, 119, 127, 127, 142, 142, 165, 165, 176, 176, 192, 192, 215, 215, 219, 219, 246, 246, 285, 285, 377, 377, 435, 435, 481, 481, 526, 526, 601, 601, 617, 617, 623, 623, 980, 980, 1077, 1077, 1107, 1107, 1149, 1149]}, "dispersion_cm-1": {"(ζ, 0, 0)": {"ζ = 0": [0, 0, 0, 22, 34, 96, 100, 104, 118, 126, 147, 156, 160, 164, 177, 186, 197, 200, 209, 225, 225, 231, 251, 251, 275, 300, 356, 403, 434, 450, 474, 477, 490, 541, 597, 611, 613, 618, 622, 624, 981, 985, 1072, 1074, 1085, 1099, 1144, 1179], "ζ = 1/2*": [12, 45, 63, 77, 82, 104, 116, 122, 126, 135, 136, 151, 157, 172, 175, 179, 185, 193, 209, 224, 231, 232, 240, 242, 256, 303, 359, 408, 434, 438, 470, 484, 498, 543, 598, 601, 618, 619, 623, 624, 980, 982, 1074, 1086, 1100, 1108, 1125, 1169], "ζ = 1": [-14, 36, 70, 90, 99, 102, 113, 114, 119, 126, 149, 157, 161, 168, 169, 175, 194, 203, 204, 216, 234, 237, 240, 248, 249, 308, 362, 413, 431, 441, 482, 483, 496, 539, 590, 613, 618, 619, 619, 623, 978, 982, 1073, 1085, 1105, 1111, 1116, 1181]}, "(0, ζ, 0)": {"ζ = 0": [0, 0, 0, 22, 34, 100, 101, 104, 118, 126, 137, 147, 160, 164, 177, 183, 190, 197, 209, 211, 225, 231, 251, 254, 256, 323, 356, 429, 434, 450, 474, 477, 490, 541, 589, 613, 618, 619, 621, 622, 983, 985, 1072, 1074, 1081, 1087, 1144, 1193], "ζ = 5/12*": [-36, 23, 37, 49, 92, 99, 111, 116, 118, 136, 143, 149, 161, 169, 173, 174, 189, 194, 199, 205, 223, 231, 238, 254, 265, 310, 373, 423, 433, 446, 477, 479, 492, 540, 588, 613, 618, 619, 619, 626, 980, 985, 1068, 1084, 1085, 1101, 1131, 1190], "ζ = 1/2": [21, 26, 48, 57, 93, 113, 113, 117, 120, 134, 144, 150, 158, 163, 171, 174, 192, 194, 200, 200, 225, 231, 239, 255, 264, 310, 372, 421, 432, 445, 477, 480, 493, 540, 589, 614, 618, 618, 619, 624, 980, 984, 1067, 1084, 1089, 1103, 1129, 1188], "ζ = 1": [-14, 36, 70, 90, 99, 102, 113, 114, 119, 126, 149, 157, 161, 168, 169, 175, 194, 203, 204, 216, 234, 237, 240, 248, 249, 308, 362, 413, 431, 441, 482, 483, 496, 539, 590, 613, 618, 619, 619, 623, 978, 982, 1073, 1085, 1105, 1111, 1116, 1181]}, "(0, 0, ζ)": {"ζ = 0": [0, 0, 0, 34, 59, 96, 100, 110, 118, 126, 141, 156, 160, 164, 177, 186, 197, 209, 210, 217, 225, 225, 231, 251, 258, 300, 356, 403, 434, 450, 474, 477, 490, 559, 607, 611, 613, 618, 622, 623, 981, 985, 1072, 1074, 1081, 1099, 1144, 1175], "ζ = 1/4*": [32, 36, 38, 57, 69, 91, 96, 109, 127, 134, 149, 150, 159, 164, 172, 183, 203, 204, 205, 214, 223, 229, 233, 251, 261, 292, 359, 389, 436, 447, 476, 488, 497, 552, 607, 609, 614, 617, 622, 623, 982, 984, 1072, 1073, 1084, 1097, 1149, 1171], "ζ = 1/2": [43, 43, 57, 57, 80, 80, 115, 115, 132, 132, 154, 154, 160, 160, 175, 175, 198, 198, 209, 209, 224, 224, 243, 243, 275, 275, 370, 370, 441, 441, 482, 482, 529, 529, 607, 607, 615, 615, 623, 623, 983, 983, 1072, 1072, 1091, 1091, 1161, 1161]}}, "density_of_states": {"bin_width_cm-1": 100, "percent_of_modes": [10, 28, 15, 4, 10, 5, 11, 0, 0, 4, 6, 6], "percent_imaginary": 0.2}, "mean_frequency_cm-1": null, "zero_point_energy_meV_per_atom": null, "vibrational_entropy_J_per_K_mol_atoms": null, "isochoric_heat_capacity_J_per_K_mol_atoms": null}, "structure": {"cell": {"a": 6.638, "b": 8.617, "c": 7.083, "beta": 114.08}, "sites": [["Na", "4e", 0, 0.3356, 0.25], ["Zn", "4a", 0, 0, 0], ["S", "4e", 0, 0.6799, 0.25], ["O", "8f", 0.1067, 0.2216, 0.6446], ["O", "8f", 0.1654, 0.4218, 0.9054], ["F", "4e", 0, 0.0852, 0.25]], "relaxed_in": "r²SCAN", "starting_structure": "a calculated one from the Materials Project"}, "ground_state": {"method": "r²SCAN", "program": "our DFT code", "energy_above_hull_meV_per_atom": 0, "magnetic_order": "none"}, "notes_on_the_results": {"notes": ["The force constants are from frozen waves at 6 distinct wavevectors, on a superlattice that is at least 10 Å across. One more wave was calculated, where the interpolation was imaginary. One further wave was calculated apart, and the interpolation doesn't use it.", "It isn't settled whether any mode is imaginary. The lowest calculated mode is 14i cm⁻¹ at the zone-boundary point q = (1, 0, 0) ≡ (0, 1, 0). That mode's stiffness is within the calculation's noise of zero. It has 82% of its kinetic energy on Na, and moves the atoms mostly along c. Na moves furthest.", "The sums over the modes don't count as values, since they need every mode to be real, which is in doubt. With every imaginary mode, which is 0.2% of all, taken as a real one of the same size, the sums over the zone give a mean frequency of 419 cm⁻¹, a zero-point energy of 78.0 meV per atom, and at 298 K an entropy of 21.7 and a heat capacity of 17.8 J/(K·mol of atoms). The lowest gap in the spectrum runs from 323 to 356 cm⁻¹.", "The dispersion's lines are in the reciprocal axes of the conventional cell, and run from Γ up to the wave that doubles the primitive cell. A point with * is interpolated, which is least sure for the lowest branches, and can make a real mode imaginary. At ζ = 0 the longitudinal modes have their shift for that direction. A mode with * that lies below the lowest calculated one may be the interpolation's own error. Here the interpolation may well make the lowest modes too soft."]}, "run_times": {"this_property": ["Our DFT code, r²SCAN single point, 33 runs (16 atoms): from 10 s (48 k-points) to 20 s (64 k-points) on 4 vCPUs (AMD EPYC), summing to 9.2 min.", "Our DFT code, r²SCAN single point, 117 runs: from 8 s (32 atoms, 32 k-points) to 28 s (80 atoms, 12 k-points) on 16 vCPUs, summing to 26 min.", "Our DFT code, r²SCAN DFPT permittivity and Born charges with their ground state (16 atoms, 48 k-points, further k-points of its own for the field's response): 9 s on 16 vCPUs (AMD EPYC).", "phonopy, phonon spectrum and thermal properties from given force constants (16 atoms): 5 s on 4 vCPUs (AMD EPYC).", "phonopy, phonon density of states from given force constants (16 atoms): 3 s on 4 vCPUs (AMD EPYC).", "phonopy, phonon dispersion from given force constants (16 atoms): 2 s on 4 vCPUs (AMD EPYC).", "Together these used 7.7 vCPU-hours."]}}